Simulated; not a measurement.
{"formula": "InGaN2", "space_group": "I-42d", "property": "point defect", "of": {"defect": "N on Ga's site"}, "method": {"name": "r²SCAN supercell at one k-point, searched from several starting structures in PBEsol, corrected for its size, and set against HSE06's band edges", "program": "VASP 6.6.1, with our DFT code for the band edges and the permittivity, and pydefect 0.10.1 for the correction", "known_error": "This sort of defect wasn't checked systematically, but donors' levels deeper than 0.1 eV were 0.4 eV from measured ones on average, and anion vacancies' 0.6 eV; formation energies were 0.5 eV off for Schottky and Frenkel pairs, nearly all in halides, and a like calculation of neutral oxygen vacancies was 0.8 eV off."}, "notes": ["Charges from +2 to −2 were calculated, in a supercell of 64 atoms whose images lie 9.5 Å apart. There, at one mean-value k-point, away from Γ, VASP relaxed 21 defect structures with PBEsol, and then, with r²SCAN, the best at each charge that the defect held. A relaxation stops, often at its first step in the second functional, once it is predicted to gain under 4 meV more in the first or 8 meV in the second, and that gain is counted. One that runs out of steps may have up to 50 meV left. The size correction (after Kumagai and Oba) uses a static permittivity of 12.0 to 12.3 by axis.", "Only the nearest neighbours are listed, so longer bonds may be left out."], "caution": "Some of these results are doubtful; see the notes after them.", "values": {"host_band_gap_eV": 1.5, "stable_charges": null, "transition_levels": [{"charges": "+2/+1", "above_valence_band_eV": null, "below_conduction_band_eV": null}], "formation_energy_with_fermi_level_at_valence_band_top_eV": {"+2": 4.3, "+1": null}, "formation_energy_with_fermi_level_in_mid_gap_eV": 5.8, "growth_for_these_energies": {"chemical_potentials_from_elements_at_0_K_eV": {"N": -0.2, "Ga": -1.11}, "in_equilibrium_with": ["the phases into which the crystal would decompose, in its place", "elemental In", "solid GaN from the Materials Project", "solid InN from the Materials Project"]}, "unpaired_electrons": {"+2": 0, "+1": 1}}, "structure": {"cell": {"a": 4.771, "c": 9.364}, "sites": [["In", "4a", 0, 0, 0], ["Ga", "4b", 0, 0, 0.5], ["N", "8d", 0.2863, 0.25, 0.125]], "relaxed_in": "r²SCAN", "starting_structure": "a calculated one from the Alexandria database"}, "ground_state": {"method": "r²SCAN", "program": "our DFT code", "energy_above_hull_meV_per_atom": 33, "magnetic_order": "none"}, "notes_on_the_results": {"notes": ["Aligned by the mean electrostatic potential, HSE06's valence-band top lies 0.52 eV below r²SCAN's, and its conduction-band bottom 0.20 eV above r²SCAN's, whose gap is 0.78 eV with the supercell's settings. Unless it is said below, a deep level stays put while those edges move, so its depth changes by that edge's shift.", "It isn't known whether the defect can turn negative.", "At a charge of +2, it has 3 N at 1.38 Å, where Ga had 4 N at 1.96 Å (of which 1 N is now 2.76 Å away), and lies 0.6 Å off the site. At a charge of +1 the defect has the localised electron. 31% of its orbital is on one N, with 21% in all on three more N nearby. The first N's 3 bonds to N, of 1.38 Å, lengthen by between 0.03 and 0.06 Å.", "At a charge of 0 it or the atoms near it can rearrange, but the best such structure that was found misses being stable by 0.51 eV where it comes nearest: it has 3 N at 1.48 to 1.51 Å, where Ga had 4 N at 1.96 Å (of which 1 N is now 2.59 Å away), and lies 0.3 Å off the site.", "By these energies the crystal can't form from N₂ at 1000 K and 1 bar (−1.03 eV for N), so, of the growths that its competing phases allow, the one that needs the least of that gas is taken, whether or not it is the best. These energies put the crystal 33 meV per atom above its competing phases of other formulas, so it is taken as level with them, which narrows the chemical potentials' range or fixes them.", "The following capture's numbers are only for information, and aren't settled, since the energy of one of its two charges isn't. At a charge of +1 the defect can capture a hole from the valence-band top, which frees 1.20 eV. The atoms then move, by 1.8 amu^½ Å in mass-weighted distance, and give 0.41 eV to phonons, so the emission peaks at 0.79 eV. Of that relaxation, 0.15 eV is the correction for the cell's size, mostly for the ions' polarisation beyond it. The motion and its forces are only those within the cell. By the forces that set off that motion, the phonons' mean energy is 61 meV, and so the Huang–Rhys factor is 6.7. That makes the band 0.37 eV wide at half its height in the cold, and 0.41 eV at 300 K. The two states' parabolas cross 0.38 eV up, which is the classical barrier to capture without light. Any error in HSE06's gap passes into these energies.", "These further numbers aren't settled. By r²SCAN's own states, at +2, +1, 0, −1 and −2, without the trapped one, (+1/0) lies 0.45 eV inside the conduction band.", "At a charge of +1 the electron is loosely trapped. In our tests such ones came out up to 1.1 eV deeper than in HSE06, so that charge's energy and levels aren't settled. A separate search, for the crystal's doping limits, found this defect lower, with a formation energy at the valence-band top of 3.81 eV at a charge of +3. So which charges are stable isn't settled, nor is any level or energy that this undercuts. Whether a charge more negative than +1 is stable isn't known, since that turns on an energy that this method can't give.", "These numbers aren't settled, and are only for information. The charges that came out stable are +2, +1 and 0. With the Fermi level at the valence-band top, the formation energy came out at 5.50 eV at a charge of +1, 6.99 eV or less at 0, 9.01 eV at −1 and 11.43 eV at −2. A bound isn't a run's energy, but that of the next charge with a weakly bound carrier added. A localised carrier's energy is from an orbital of the distorted cell without it, and moves with its band edge from r²SCAN to HSE06. Counted from the valence-band top, the runs put the level (+2/+1) at 1.20 eV.", "The remaining notes are on the crystal's structure and ground state.", "At its size, the gap in r²SCAN is typically 20 to 40% too narrow, by our tests, and can be under half the real one."]}, "run_times": {"this_property": ["Our DFT code, r²SCAN single point (8 atoms, 5×5×5 k-mesh): 7 s on 4 vCPUs (AMD EPYC).", "Our DFT code, HSE06 single point (8 atoms, 147 k-points): 8.5 min on 16 vCPUs (AMD EPYC).", "Our DFT code, r²SCAN single point with band energies (8 atoms, 6×6×6 k-mesh, bands at 4 k-points): 8 s on 4 vCPUs (AMD EPYC).", "Our DFT code, r²SCAN DFPT Γ-point phonons, permittivity and Born charges with their ground state (8 atoms, 400 k-points, further k-points of its own for the field's response): 30 s on 16 vCPUs (AMD EPYC).", "pydefect, finite-size charge corrections, 25 runs: 2 to 5 s each on 4 vCPUs, summing to 64 s.", "Its runs, timed or not, include those on the perfect crystal, and any on an element, but not those behind its hull of competing phases."]}}